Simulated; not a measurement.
{"formula": "Ni9RhPt2", "space_group": "P4/mmm", "property": "magnetic ground state among collinear orders", "method": {"name": "r²SCAN", "program": "dft", "known_error": "On metals of V to Ni other than oxides and halides in our tests, it told rightly whether a magnet has a net moment or is an antiferromagnet in 82 of 96, made strong magnets' net moments 14% too large on average, and gave moments to 13 of 22 that have no magnetic order. Its competing phases and elements may have used any of our builds. Put on one zero, their energies agreed within 0.13 meV per atom in nine of ten, but about one magnetic run in fifty ended in another state."}, "notes": ["The moments are spins alone, and a site's is that within a sphere whose radius is about 0.4 of its atom's shortest bond.", "A label such as Ni1 counts that element's sites, in the structure's order.", "The values with spin–orbit coupling rest on a further run, with no atom moved and the spins started along c. All the others leave it out.", "Moments that are too large can reverse the polarisation's sign, as they do in iron.", "In our tests r²SCAN made most magnetic metals' net moments too large, a few by over half. A weak moment can be several times too large, and even a large one may not be real.", "The magnetic orders were compared without spin–orbit coupling, which is strong on Rh, and can change which is lowest."], "caution": "Some of these results are doubtful; see the notes after them.", "values": {"magnetic_order": "ferromagnetic", "kind_of_order_is_decided_in_this_method": true, "net_moment_μB_per_formula_unit": 9.27, "magnetisation_T": 0.76, "site_moments_μB": {"Ni1": 0.97, "Ni2": 0.91, "Ni3": 0.89, "Ni4": 0.94, "Rh": 0.89, "Pt": 0.35}, "spin_polarisation_at_fermi_level_percent": -75, "with_spin_orbit": {"sizes_of_spin_moments_μB": {"Ni": 0.93, "Rh": 0.9, "Pt": 0.36}, "net_spin_moment_μB_per_formula_unit": 9.39}, "without_it_on_the_same_k_points": {"sizes_of_spin_moments_μB": {"Ni": 0.95, "Rh": 0.92, "Pt": 0.36}, "net_spin_moment_μB_per_formula_unit": 9.52}, "list_of_orders": [{"order": "parallel spins", "energy_meV_per_magnetic_atom": 0}, {"order": "no moments", "energy_meV_per_magnetic_atom": 114}]}, "structure": {"cell": {"a": 3.613, "c": 10.827}, "sites": [["Ni", "1a", 0, 0, 0], ["Ni", "2e", 0, 0.5, 0.5], ["Ni", "2g", 0, 0, 0.3301], ["Ni", "4i", 0, 0.5, 0.1637], ["Rh", "1c", 0.5, 0.5, 0], ["Pt", "2h", 0.5, 0.5, 0.3331]], "relaxed_in": "r²SCAN", "starting_structure": "a calculated one from the Alexandria database"}, "ground_state": {"method": "r²SCAN", "program": "dft", "energy_above_hull_meV_per_atom": 4}, "notes_on_the_results": {"notes": ["By their coarse meshes of k-points, the list's energies can be several meV off.", "The polarisation is averaged over about 0.1 eV, and is negative since it favours the minority spin.", "This is the lowest state found from 13 collinear starts. The list's distances and energies, per Ni or Rh atom, are from rougher runs with fewer k-points, on the structure relaxed from parallel spins. With the two compared states relaxed and with the full k-points, the best other state lies 105 meV per Ni or Rh atom higher."]}}